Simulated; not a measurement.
{"step": "CO* → C* + O*", "covered_by": "CO*, 4 in the cell, or 3.9 a nm²", "face": "Ir(111)", "about": "Part of a network of reactions for the thermal atomic layer deposition of Ir on itself. The slab was cut from the crystal at rev-vdW-DF2's lattice (a = 3.859 Å), and is 11.1 Å thick, with its lowest 67% of atoms held. In rev-vdW-DF2's tests of this slab with Cl, CO and an adatom, a finer k-mesh than the energies' moved an energy of adsorption by up to 0.02 eV (1.0%), a wider cell (where the site was the same) by 0.05 eV (2.3%), and more held layers by 0.06 eV (2.9%), where the percentages are of those energies' mean size.", "method": "Plane-wave PAW DFT in our DFT code. rev-vdW-DF2 made the structures and vibrations, from starts that learned potentials proposed, and r²SCAN+rVV10, optB88-vdW and RPBE are single points on those structures. optB88-vdW is close kin to rev-vdW-DF2, so their agreement shows little. RPBE has no dispersion, so it binds large fragments too weakly, to the slab and to each other. A star marks what is adsorbed. Energies are electronic, with no zero-point energy unless they say so. PET-MAD ran with D3 dispersion. The slab is Ir96, with its lowest 64 atoms held, in a cell of 1.03 nm² by 27.5 Å, with a dipole correction. Its k-mesh is 2×2 shifted for structures and 3×3 shifted for energies, which are extrapolated from a Gaussian smearing of 0.2 eV. Each energy had a search for lower electronic states. rev-vdW-DF2's also tested for a magnet, and the other methods have spin only where it found one. In a bond or a structure the slab's atoms are marked (s) and the layer's (l), and z is from the slab's highest atom under the layer alone. Atoms count as bonded within 1.22 times the sum of their covalent radii plus 0.1 Å, and hollows of different stacking aren't told apart. Wavenumbers are with the slab held still, so by the reduced mass the stretch of a bond to one of its atoms is too low, by up to about half where that atom is much the lighter. The layer is held still too, so the stretch of a heavy atom's bond to one of its light atoms can be several times too low. The layer's copies are spectators, and whatever the equation names is added to them. Every structure has that same count, which stay whole on the slab but are arranged anew, and its energy is taken against the layer alone, as its own search arranged it, which needn't be the lowest way. What is added can squeeze the spectators into the rest of a small cell, which can cost more than on a wide face at this coverage. Only a metal atom that is added, bare or in a complex, may bond to spectators, and not if one of its ligands is their like. Any other bond to one counts as another species, and so as another step. Whether such a layer would form, or last at a process's temperature, isn't tested here. Each reactant and product is at its lowest found, in a cell of its own with the whole layer.", "the_layer_alone_in_rev-vdW-DF2": {"copies_by_their_bonds": {"C to 1 Ir": 4}}, "search": "The learned potential PET-MAD began 18 scans and 40 guesses with the bonds half made, tried tops in 112 further arrangements of the spectators, and refined the lowest. DFT tried 3 of its lowest paths, and a lower one may exist. Moves between sites, of the spectators too, are taken to be faster than the step.", "known_errors": ["Against 15 barriers of small molecules on Ru, Rh, Ir and NiAl, derived from measurements (three are those of functionals that match molecular beams, one of them RPBE), the mean absolute error was 0.41 eV (46% of the mean size) in rev-vdW-DF2, 0.50 (55%) in r²SCAN+rVV10, 0.35 (39%) in optB88-vdW and 0.16 (18%) in RPBE. On average rev-vdW-DF2 put the 7 from the gas 0.56 eV (77%) too low, the 5 splittings on the surface 0.29 eV (31%) too low and the 3 recombinations 0.28 eV (22%) too high. In rev-vdW-DF2, 29 differences between them of over 0.2 eV (0.87 on average) were 58% off, and 86% had the right sign. So rev-vdW-DF2 missed our pass mark (0.2 eV and 25%, with differences under 50% off and 85% right in sign). RPBE met it. Trends between faces are barely tested. No measured case had a halogen, a precursor or a large ligand, or was on Mo or a silicide.", "That check is of clean faces. Among spectators only two values were checked, water's binding among O on Ru and CO's barrier to burning among O on Rh (with 0.44 of a layer, against the measured 0.5), and the mean absolute error was 0.18 eV (20% of the mean size) in rev-vdW-DF2, 0.33 (37%) in r²SCAN+rVV10, 0.18 (21%) in optB88-vdW and 0.27 (30%) in RPBE. These are too few for a pass.", "A lower arrangement may exist. A fragment that is no step's reactant has seldom had such a start.", "Of 161 random states and tops on covered faces, a search twice as long from another seed found one lower by over 0.1 eV for 29 (18%), by 1.12 eV at most, and only a higher one for 25. It found one for 1 of the 2 that had none.", "In 14 random cases with no spin in the narrower cells, VASP's r²SCAN+rVV10 gave the saddles' heights over their two ends within 0.008 eV of this program's on average (1.0% of their mean size), and 0.04 eV at worst."], "outcome": "The top is a saddle that was converged on DFT's forces, with a negative curvature along its mode. DFT relaxations from its two sides gave the structures before and after it. Those could stop at 0.05 eV/Å, so either may be a shelf and no true minimum.", "top_above_the_reactants_eV": {"covered": {"rev-vdW-DF2": 3.15, "r²SCAN+rVV10": 3.28, "optB88-vdW": 3.26, "RPBE": 3.49, "range": "0.34 eV, 10% of their mean size (0.13 eV without RPBE)"}, "clean": {"rev-vdW-DF2": 3.12, "r²SCAN+rVV10": 3.24, "optB88-vdW": 3.23, "RPBE": 3.49}}, "top_above_the_free_molecule_eV": {"covered": {"rev-vdW-DF2": 1.23, "r²SCAN+rVV10": 1.1, "optB88-vdW": 1.38, "RPBE": 2.07, "range": "0.97 eV, 67% of their mean size (0.28 eV without RPBE)", "signs": "agree"}, "clean": {"rev-vdW-DF2": 0.94, "r²SCAN+rVV10": 0.82, "optB88-vdW": 1.1, "RPBE": 1.69}}, "top_above_the_products_eV": {"covered": {"rev-vdW-DF2": 1.97, "r²SCAN+rVV10": 2.17, "optB88-vdW": 1.96, "RPBE": 1.9, "range": "0.27 eV, 14% of their mean size (0.21 eV without RPBE)"}, "clean": {"rev-vdW-DF2": 1.87, "r²SCAN+rVV10": 2.06, "optB88-vdW": 1.87, "RPBE": 1.83}}, "reaction_energy_eV": {"covered": {"rev-vdW-DF2": 1.18, "r²SCAN+rVV10": 1.11, "optB88-vdW": 1.3, "RPBE": 1.59, "range": "0.48 eV, 37% of their mean size (0.19 eV without RPBE)", "signs": "agree"}, "clean": {"rev-vdW-DF2": 1.25, "r²SCAN+rVV10": 1.18, "optB88-vdW": 1.36, "RPBE": 1.66}}, "rise_of_the_top_from_the_clean_face_eV": {"rev-vdW-DF2": 0.28, "r²SCAN+rVV10": 0.28, "optB88-vdW": 0.28, "RPBE": 0.38, "range": "0.10 eV, 33% of their mean size (0.00 eV without RPBE)", "signs": "agree"}, "rates": {"about": "By transition-state theory, at kT/h over the highest in free energy of the top and the two sides, with no tunnelling, diffusion or count of equivalent paths. Where two fragments meet, a constant is per site, and is to be multiplied by both coverages. The adsorbate's atoms vibrate harmonically on a rigid slab, with imaginary modes and those under 50 cm⁻¹ raised to that, which understates the entropy of what is loosely bound. They leave out the layer's own vibrations and the entropy of its arrangements.", "°C": [200, 300, 400], "forward": {"rev-vdW-DF2_zero_point_change_to_the_top_eV": -0.08, "rev-vdW-DF2_prefactor_over_the_top_at_300_°C_per_s": "9.0e+11", "log10_rate_constant_per_s": {"rev-vdW-DF2": [-20.7, -15.0, -11.0], "r²SCAN+rVV10": [-22.1, -16.2, -12.0], "optB88-vdW": [-21.9, -15.9, -11.8], "RPBE": [-24.3, -18.0, -13.5], "range": [3.6, 3.0, 2.5], "range_without_RPBE": [1.4, 1.2, 1.0]}}, "backward": {"rev-vdW-DF2_zero_point_change_to_the_top_eV": -0.04, "rev-vdW-DF2_prefactor_over_the_top_at_300_°C_per_s": "1.2e+13", "log10_rate_constant_per_s": {"rev-vdW-DF2": [-7.5, -3.9, -1.3], "r²SCAN+rVV10": [-9.7, -5.7, -2.8], "optB88-vdW": [-7.4, -3.8, -1.3], "RPBE": [-6.7, -3.2, -0.8], "range": [3.0, 2.5, 2.0], "range_without_RPBE": [2.3, 1.9, 1.5]}}, "from_the_gas": {"about": "Of an ideal gas that is trapped at every collision, and then either leaves or takes this step, on 15 sites a nm². It assumes a free way to where the path begins, which may be a ready hole in the layer, so the real chance may be orders of magnitude lower.", "collisions_per_site_and_s_at_10_Pa": [15000.0, 14000.0, 13000.0], "log10_chance_per_collision_if_the_way_in_is_free": {"rev-vdW-DF2": [-17.0, -14.7, -13.0], "r²SCAN+rVV10": [-15.7, -13.6, -12.1], "optB88-vdW": [-18.6, -16.0, -14.1], "RPBE": [-26.0, -22.1, -19.3], "range": [10.3, 8.5, 7.2], "range_without_RPBE": [2.9, 2.4, 2.0]}}}, "in_rev-vdW-DF2": {"apart": {"CO*": "C to 1 Ir", "C*": "C to 3 Ir", "O*": "O to 3 Ir"}, "along_the_path": {"before": {"eV_against_the_top_on_the_structures_mesh": -2.88, "parting_C1–O2_Å": 1.2, "bonded": "C to 3 Ir"}, "top": {"eV_against_the_top_on_the_structures_mesh": 0.0, "parting_C1–O2_Å": 1.83, "bonded": "C to 3 Ir; O to 2 Ir"}, "after": {"eV_against_the_top_on_the_structures_mesh": -1.4, "parting_C1–O2_Å": 2.96, "bonded": "C to 3 Ir; O to 3 Ir"}}, "at_the_top": {"bonds_to_the_slab_Å": {"C1–Ir(s)": [1.91, 2.01, 2.03], "O2–Ir(s)": [2.09, 2.11]}, "bader_charge_e": -0.91, "bader_charges_e": {"C1": -0.25, "O2": -0.65}, "work_function_eV": {"the_layer_alone": 5.99, "with_it": 6.1}, "wavenumbers_cm-1": "469i 273 309 458 498 621", "to_the_nearest_spectators_Å": ["C1–C(l) 3.57", "O2–C(l) 3.81", "C1–C(l) 4.23"], "structure_Å": "C1 0.00 0.00 0.87; O2 -1.04 1.39 1.42; Ir(s) -1.25 -0.92 -0.25; Ir(s) 1.56 -0.83 -0.14; Ir(s) 0.23 1.68 -0.21; Ir(s) -2.47 1.52 -0.13; C(l) 2.95 1.77 1.82; C(l) -3.86 3.91 1.85; C(l) -2.53 -3.24 1.89"}}, "run_times": ["a search for a fragment's layers with the learned potential PET-MAD (136 atoms): 3,047 s on 16 vCPUs (AMD EPYC).", "anneals by molecular dynamics, and relaxations with a learned potential, and not DFT (104 atoms): 102 s on one shared H100.", "relaxations with a learned potential, and not DFT (104 atoms): 1 s on one shared H100.", "rev-vdW-DF2 relaxation of a slab in our DFT code, 5 runs (104 atoms): 62 to 162 s each on 16 vCPUs (AMD EPYC).", "rev-vdW-DF2 single point on a slab in our DFT code, with a search for lower electronic states, 3 runs (104 to 106 atoms): 61 to 900 s each on 16 vCPUs (AMD EPYC, Intel Xeon).", "a search for a fragment's poses with the learned potential PET-MAD (98 atoms): 158 s on 16 vCPUs (AMD EPYC).", "a search for a step's saddles with the learned potential PET-MAD, 2 runs (98 to 106 atoms): 732 to 1,202 s each on 16 vCPUs (AMD EPYC).", "a search for a fragment's poses among spectators with the learned potential PET-MAD (106 atoms): 240 s on 16 vCPUs (Intel Xeon).", "rev-vdW-DF2 search for a saddle and its ends in our DFT code, with the learned potential PET-MAD choosing the steps (106 atoms): 1,568 s on 16 vCPUs (AMD EPYC).", "r²SCAN+rVV10 single point on a slab in our DFT code, with a search for lower electronic states, 2 runs (104 to 106 atoms): 226 to 304 s each on 16 vCPUs (AMD EPYC).", "optB88-vdW single point on a slab in our DFT code, with a search for lower electronic states, 2 runs (104 to 106 atoms): 69 to 103 s each on 16 vCPUs (AMD EPYC, Intel Xeon).", "RPBE single point on a slab in our DFT code, with a search for lower electronic states, 2 runs (104 to 106 atoms): 55 to 92 s each on 16 vCPUs (AMD EPYC, Intel Xeon).", "rev-vdW-DF2 force constants of an adsorbate by finite differences in our DFT code (106 atoms): 270 s on 16 vCPUs (AMD EPYC)."]}